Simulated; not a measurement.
{"formula": "RhIrBi6", "space_group": "P-1", "property": "Mössbauer parameters", "of": {"nucleus": "193Ir"}, "method": {"name": "r²SCAN+rVV10", "program": "dft", "known_error": "These runs use's own PAW data, which differ from the ground state's."}, "notes": ["Spin–orbit coupling is left out, which can move the gradients at and beside Ir and Bi. In our tests it moved some heavy elements' by next to nothing, and Bi's in Bi₂Se₃ by over half."], "caution": "The crystal's structure or ground state is in some doubt; see the notes after the results.", "structure": {"cell": {"a": 5.679, "b": 6.627, "c": 6.957, "alpha": 72.22, "beta": 67.17, "gamma": 65.51}, "sites": [["Rh", "1a", 0, 0, 0], ["Ir", "1h", 0.5, 0.5, 0.5], ["Bi", "2i", 0.064, 0.4025, 0.8058], ["Bi", "2i", 0.2297, 0.9138, 0.3118], ["Bi", "2i", 0.4905, 0.7335, 0.7696]], "relaxed_in": "r²SCAN+rVV10", "starting_structure": "a calculated one from the Alexandria database"}, "values": {"sites": {"Ir": {"isomer_shift_mm_per_s": -0.57, "quadrupole_splitting_mm_per_s": -1.54, "Vzz_1e21_V_per_m2": -9.56, "asymmetry": 0.54, "Vzz_axis": "at 16° to its shortest bond (to Bi)"}}}, "ground_state": {"method": "r²SCAN+rVV10", "program": "dft", "energy_above_hull_meV_per_atom": 102, "magnetic_order": "none"}, "notes_on_the_results": {"notes": ["The parameters are for atoms at rest. Velocities are for the γ ray of 73 keV. The splitting has the sign of eQVzz, for the ground level's tabulated quadrupole moment Q of +751 mb (Stone, IAEA, INDC(NDS)-0833, 2021).", "By Löwdin's projections in the DFT code, Ir's d orbitals hold 8.23 electrons, and dxy + dx²−y² − (dxz + dyz)/2 − dz² is −0.02, with z along the axis of Vzz. These counts move charge from anions to cations, so they compare only between sites with like neighbours, and to about 0.03 electron. A positive imbalance makes Vzz more positive, but uneven p orbitals, which aren't counted, often outweigh it.", "The isomer shift is against Ir metal, from the density at the nucleus by a straight line that is fitted to the measured shifts of 7 sites. So few sites make the known error itself unsure, and five of them are complex ions, which we calculated in salts of our own choice.", "The remaining notes are on the crystal's structure and ground state.", "The crystal lies 102 meV per atom above another structure of this formula, one from Alexandria in space group C2/m."]}, "run_times": {"this_property": ["r²SCAN+rVV10 single point with electric field gradients (8 atoms, 1,980 k-points): 5.6 min on 16 vCPUs (Intel Xeon).", "r²SCAN+rVV10 single point with electric field gradients on a coarser k-mesh as a check (8 atoms, 880 k-points): 2.7 min on 16 vCPUs (Intel Xeon).", "r²SCAN+rVV10 single point (8 atoms, 432 k-points): 15 s on 16 vCPUs (AMD EPYC).", "Together these used 2.3 vCPU-hours."]}}